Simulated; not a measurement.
{"material": "amorphous SiO₂/largely crystalline HfO₂ with an oxide layer of 75% Li and 25% Pb", "family": "dipole layers between amorphous silica and largely crystalline hafnia", "design": {"dopant": "Li", "codopant": "Pb", "share": 25}, "added_cations_1e14_per_cm2": {"Li": 5.44, "Pb": 1.81}, "method": "Learned potentials made this structure. NEP89 quenched the two films, and PET-MAD relaxed them, and then, with every mass set to 25 u, melted the middle of the stack at 5000 K, held it at 3200 K for 4.5 ps, cooled it to 1400 K in 9 ps and then to 100 K, and relaxed it. r²SCAN at 500 eV (PAW, Γ point, dipole correction) then relaxed it for up to 12 steps, towards 0.12 eV/Å. Atoms tagged 0 stayed where the potentials put them, and those tagged 2 moved as one body. The undoped stacks' and crystalline oxides' values were calculated beforehand in the DFT code, with the same PAW files. A threshold shift is the vacuum step of a blank, which is the same stack with a layer of HfO₂, less this stack's.", "check_against_measurements": "This method missed its check: for six elements, differences between mean shifts were 0.32 V off, where 0.25 was allowed and predicting no change gives 0.44. That supports a large change's direction, and not its size. The other quantities are unchecked. No measured shift was compared for Li. No measured shift was compared for Pb.", "limits": "There is no silicon channel, gate metal or fixed charge, and the layer was put at the interface by hand. The potentials have no explicit long-range electrostatics. PET-MAD's energies favour large dipoles more than r²SCAN's do, so it probably exaggerates differences between layers. The slab's free faces can set its gap. The melt's height is fixed by an assumed volume for each oxide, which the added thickness mostly repeats.", "note": "This is one small glass. Its step scatters from glass to glass by 0.6 to 1.2 V, depending on the layer, so only the mean of many is a prediction. A state's shares are as the DFT code divides it among the atoms, and another division would give other shares.", "zero_of_the_shifts": "The blank only adds HfO₂ to HfO₂, which should shift nothing, yet its vacuum step lies 0.26 ± 0.05 V from that of the stack with no layer, for an unknown cause. So the zero of these shifts is unsure by about that much, and those from the blank were mostly more negative than the measured ones.", "threshold_shift_of_all_cells_V": {"mean": -0.996, "standard_error": 0.079, "cells": 126, "mean_from_the_stack_with_no_layer": -0.726}, "r2SCAN": {"vacuum_step_hafnia_less_silica_eV": 0.089, "slab_gap_eV": 3.857, "highest_filled_state_shares": {"Si": 0.0, "O": 0.96, "Hf": 0.04, "Pb": 0.0, "Li": 0.0}, "lowest_empty_state_shares": {"Si": 0.04, "O": 0.47, "Hf": 0.05, "Pb": 0.42, "Li": 0.03}, "threshold_shift_V": -1.562, "largest_force_left_eV_per_angstrom": 0.113, "dopants": {"Li": {"effective_coordination_number": 3.08, "oxygen_bond_angstrom": 1.982, "share_of_its_oxygens_on_Si": 0.38, "share_of_its_oxygens_on_Hf": 0.88}, "Pb": {"effective_coordination_number": 3.14, "oxygen_bond_angstrom": 2.314, "share_of_its_oxygens_on_Si": 0.71, "share_of_its_oxygens_on_Hf": 0.71}}, "Si_O_Si_bridges": 41, "oxygens_on_one_Si": 14, "O_O_bonds": 0}, "structure_from_the_learned_potentials": {"cell_angstrom": [10.5, 10.5, 28.0], "elements": "Si Si O O O O O Si O O Si O O O Si O O O Si O O Si Si O O O O Si O O O O Si O Si O Si O Si O O O O O Si O Si Si Si O O Si Si O O O O O O Si O O O O O Si O Si Si O Si O O O O Hf O Hf Hf Hf O O O O O O Hf Hf Hf O O O Hf Hf Hf O O O O O Hf O O O O Hf Hf O O Hf O Hf O O O Hf Hf O O O Hf Hf O O Hf O Hf Hf O Hf O Hf O O O O O O O O O O O O O Pb Li O O Li Li Li Li Li Pb O O", "tags": "0001110101000000110010010001101100011110110111111000000001011011000101102221221221121121121221121121222211112222121212121211112221221111111122221111111111111", "positions_angstrom": [[7.484, 8.54, 6.261], [7.099, 0.85, 6.249], [1.597, 6.34, 5.918], [5.959, 0.175, 12.544], [5.711, 9.036, 14.705], [8.177, 9.68, 11.486], [4.735, 9.194, 8.927], [3.615, 7.838, 11.466], [6.748, 2.186, 5.383], [10.124, 2.47, 11.528], [2.865, 2.581, 6.386], [6.34, 3.605, 7.493], [8.898, 7.745, 6.307], [1.711, 3.65, 5.949], [1.023, 4.974, 6.56], [5.766, 0.5, 7.149], [2.017, 4.313, 16.926], [7.494, 1.892, 11.54], [5.43, 6.338, 6.024], [4.28, 2.982, 5.746], [4.492, 4.258, 11.869], [6.027, 9.98, 8.399], [9.657, 0.68, 8.079], [9.754, 4.666, 9.904], [5.428, 6.012, 7.639], [2.886, 7.628, 7.875], [1.308, 4.886, 8.162], [3.322, 4.528, 15.945], [9.007, 7.438, 10.413], [9.919, 5.189, 6.368], [6.545, 0.206, 9.753], [10.482, 7.312, 13.29], [6.574, 5.019, 8.276], [10.076, 2.051, 8.874], [5.82, 3.424, 5.952], [1.551, 3.242, 10.091], [7.049, 0.393, 11.294], [4.29, 6.6, 10.734], [0.84, 7.642, 12.007], [6.456, 7.503, 5.594], [3.699, 4.577, 9.368], [7.985, 6.481, 14.361], [7.07, 8.876, 7.809], [2.398, 7.611, 12.512], [4.724, 5.07, 10.493], [6.232, 4.929, 9.865], [8.869, 5.314, 15.07], [4.991, 9.649, 13.383], [9.35, 9.075, 10.529], [3.097, 2.569, 7.985], [2.08, 8.963, 5.789], [1.762, 10.338, 6.62], [2.645, 7.499, 6.27], [8.332, 1.097, 7.269], [2.472, 10.2, 8.063], [7.482, 9.965, 5.449], [10.321, 6.966, 8.319], [2.823, 8.795, 10.38], [4.007, 6.961, 5.581], [10.102, 6.288, 9.824], [3.504, 10.282, 13.627], [2.395, 1.121, 5.865], [9.475, 9.967, 9.178], [0.872, 6.541, 10.786], [0.201, 0.15, 6.949], [9.241, 6.435, 7.198], [7.943, 5.784, 7.889], [10.405, 3.119, 10.097], [3.154, 8.936, 8.797], [9.1, 4.078, 14.023], [2.41, 3.815, 8.863], [5.884, 4.93, 5.296], [5.592, 4.253, 20.687], [5.594, 7.754, 20.68], [8.119, 0.76, 20.881], [0.824, 6.093, 17.488], [8.116, 7.758, 20.878], [4.335, 0.753, 22.264], [8.407, 0.885, 18.64], [9.585, 4.256, 22.276], [2.865, 7.75, 20.871], [1.762, 7.629, 16.563], [2.386, 0.429, 16.899], [0.344, 0.766, 20.683], [9.017, 1.443, 14.131], [2.153, 5.843, 19.029], [4.336, 4.252, 22.27], [3.021, 3.897, 13.179], [5.972, 9.979, 16.571], [5.625, 2.506, 22.644], [10.073, 0.082, 17.954], [0.341, 4.254, 20.693], [9.585, 7.757, 22.265], [8.19, 4.184, 18.176], [0.072, 2.779, 13.432], [3.186, 2.499, 22.699], [4.808, 0.836, 15.71], [3.602, 3.129, 15.069], [0.377, 9.508, 22.627], [9.303, 2.446, 17.438], [1.753, 9.504, 21.16], [0.343, 7.752, 20.682], [2.869, 0.757, 20.874], [3.186, 9.502, 22.685], [9.966, 4.878, 18.31], [9.758, 0.978, 15.931], [3.343, 4.059, 18.727], [4.764, 9.831, 18.138], [8.435, 6.012, 22.698], [9.588, 0.758, 22.268], [5.596, 0.764, 20.685], [1.749, 2.504, 21.173], [6.939, 8.057, 16.917], [5.624, 9.505, 22.632], [7.376, 5.967, 18.973], [7.001, 6.006, 21.17], [3.434, 0.768, 18.651], [8.116, 4.257, 20.89], [2.0, 2.544, 19.053], [3.186, 6.006, 22.696], [1.048, 9.292, 17.409], [7.004, 9.508, 21.168], [4.452, 2.437, 18.452], [3.096, 5.444, 14.629], [8.134, 7.752, 18.483], [7.335, 2.547, 19.084], [4.334, 7.751, 22.26], [1.749, 6.001, 21.172], [8.438, 9.507, 22.696], [2.944, 1.16, 15.079], [0.375, 6.008, 22.644], [7.001, 2.508, 21.175], [2.168, 9.554, 19.084], [1.179, 4.444, 13.042], [0.859, 2.014, 15.233], [7.675, 0.502, 16.741], [4.414, 4.89, 17.066], [0.282, 9.071, 11.35], [10.026, 7.744, 17.898], [2.255, 2.026, 13.092], [8.437, 2.506, 22.704], [5.625, 6.005, 22.636], [0.377, 2.503, 22.647], [2.865, 4.253, 20.887], [7.515, 9.566, 19.078], [6.014, 6.626, 15.428], [0.491, 3.153, 18.039], [10.318, 5.811, 15.626], [4.832, 8.45, 12.3], [2.358, 0.363, 12.171], [1.15, 5.938, 14.187], [0.291, 7.999, 15.009], [4.045, 8.247, 19.232], [8.649, 7.554, 13.059], [7.128, 2.537, 13.595], [7.862, 4.806, 16.292], [0.2, 9.773, 15.571]]}, "structure_after_r2SCAN": {"cell_angstrom": [10.5, 10.5, 28.0], "elements": "Si Si O O O O O Si O O Si O O O Si O O O Si O O Si Si O O O O Si O O O O Si O Si O Si O Si O O O O O Si O Si Si Si O O Si Si O O O O O O Si O O O O O Si O Si Si O Si O O O O Hf O Hf Hf Hf O O O O O O Hf Hf Hf O O O Hf Hf Hf O O O O O Hf O O O O Hf Hf O O Hf O Hf O O O Hf Hf O O O Hf Hf O O Hf O Hf Hf O Hf O Hf O O O O O O O O O O O O O Pb Li O O Li Li Li Li Li Pb O O", "tags": "0001110101000000110010010001101100011110110111111000000001011011000101102221221221121121121221121121222211112222121212121211112221221111111122221111111111111", "positions_angstrom": [[7.484, 8.54, 6.261], [7.099, 0.85, 6.249], [1.597, 6.34, 5.918], [5.963, 0.198, 12.508], [5.652, 9.04, 14.657], [8.189, 9.742, 11.441], [4.735, 9.194, 8.927], [3.612, 7.85, 11.456], [6.748, 2.186, 5.383], [10.105, 2.469, 11.509], [2.865, 2.581, 6.386], [6.34, 3.605, 7.493], [8.898, 7.745, 6.307], [1.711, 3.65, 5.949], [1.023, 4.974, 6.56], [5.766, 0.5, 7.149], [1.984, 4.335, 16.81], [7.456, 1.952, 11.482], [5.43, 6.338, 6.024], [4.28, 2.982, 5.746], [4.47, 4.274, 11.836], [6.027, 9.98, 8.399], [9.657, 0.68, 8.079], [9.762, 4.681, 9.906], [5.428, 6.012, 7.639], [2.886, 7.628, 7.875], [1.308, 4.886, 8.162], [3.321, 4.564, 15.886], [9.026, 7.437, 10.437], [9.919, 5.189, 6.368], [6.545, 0.23, 9.728], [10.399, 7.271, 13.139], [6.574, 5.019, 8.276], [10.076, 2.051, 8.874], [5.82, 3.424, 5.952], [1.547, 3.244, 10.083], [7.048, 0.44, 11.271], [4.282, 6.621, 10.694], [0.846, 7.664, 11.954], [6.456, 7.503, 5.594], [3.705, 4.589, 9.33], [8.047, 6.606, 14.326], [7.07, 8.876, 7.809], [2.39, 7.611, 12.497], [4.71, 5.086, 10.473], [6.229, 4.947, 9.86], [8.845, 5.344, 14.992], [4.976, 9.678, 13.333], [9.36, 9.102, 10.531], [3.097, 2.569, 7.985], [2.08, 8.963, 5.789], [1.762, 10.338, 6.62], [2.645, 7.499, 6.27], [8.332, 1.097, 7.269], [2.472, 10.2, 8.063], [7.482, 9.965, 5.449], [10.321, 6.966, 8.319], [2.816, 8.806, 10.371], [4.007, 6.961, 5.581], [10.126, 6.294, 9.817], [3.481, 10.306, 13.512], [2.395, 1.121, 5.865], [9.483, 9.95, 9.148], [0.928, 6.576, 10.715], [0.201, 0.15, 6.949], [9.241, 6.435, 7.198], [7.943, 5.784, 7.889], [10.401, 3.121, 10.096], [3.154, 8.936, 8.797], [9.032, 4.154, 13.882], [2.411, 3.817, 8.862], [5.884, 4.93, 5.296], [5.47, 4.25, 20.561], [5.472, 7.751, 20.555], [7.998, 0.757, 20.756], [0.794, 6.099, 17.408], [7.995, 7.755, 20.752], [4.214, 0.75, 22.139], [8.395, 0.881, 18.564], [9.463, 4.253, 22.151], [2.744, 7.747, 20.746], [1.858, 7.591, 16.595], [2.326, 0.388, 16.741], [0.223, 0.763, 20.557], [8.933, 1.52, 14.045], [2.101, 5.843, 18.939], [4.215, 4.248, 22.144], [2.983, 3.934, 13.147], [5.919, 9.979, 16.519], [5.504, 2.502, 22.518], [10.044, 0.089, 17.824], [0.219, 4.251, 20.568], [9.464, 7.754, 22.14], [8.151, 4.171, 18.072], [0.039, 2.815, 13.42], [3.064, 2.496, 22.573], [4.798, 0.845, 15.586], [3.557, 3.149, 15.022], [0.255, 9.505, 22.502], [9.235, 2.434, 17.315], [1.632, 9.501, 21.034], [0.222, 7.749, 20.557], [2.748, 0.754, 20.748], [3.065, 9.498, 22.56], [9.93, 4.846, 18.168], [9.645, 0.927, 15.83], [3.292, 4.04, 18.654], [4.649, 9.828, 18.021], [8.314, 6.008, 22.572], [9.467, 0.754, 22.142], [5.474, 0.761, 20.559], [1.628, 2.501, 21.047], [6.897, 8.056, 16.83], [5.503, 9.502, 22.506], [7.335, 5.963, 18.85], [6.88, 6.003, 21.044], [3.316, 0.755, 18.552], [7.995, 4.254, 20.764], [1.912, 2.543, 18.918], [3.065, 6.003, 22.57], [0.984, 9.257, 17.211], [6.882, 9.505, 21.043], [4.36, 2.407, 18.318], [3.154, 5.486, 14.565], [8.087, 7.752, 18.405], [7.287, 2.536, 18.962], [4.212, 7.748, 22.134], [1.627, 5.998, 21.046], [8.316, 9.504, 22.57], [2.938, 1.172, 14.992], [0.254, 6.005, 22.518], [6.88, 2.504, 21.049], [2.041, 9.546, 18.951], [1.149, 4.496, 13.069], [0.783, 1.973, 15.163], [7.627, 0.488, 16.647], [4.394, 4.914, 17.022], [0.31, 9.105, 11.303], [9.962, 7.734, 17.748], [2.216, 2.069, 13.033], [8.316, 2.503, 22.578], [5.503, 6.002, 22.511], [0.256, 2.5, 22.521], [2.744, 4.25, 20.762], [7.447, 9.576, 18.952], [6.003, 6.642, 15.34], [0.483, 3.124, 17.743], [10.289, 5.851, 15.534], [4.842, 8.468, 12.252], [2.33, 0.43, 12.09], [1.209, 6.128, 14.184], [-0.588, 7.918, 14.84], [3.672, 8.203, 18.994], [8.632, 7.019, 12.621], [7.064, 2.612, 13.542], [7.82, 4.819, 16.177], [-0.008, 9.668, 15.434]]}, "run_times": ["melt and quench of 2 cells with the learned potential PET-MAD, 64 runs (157 atoms): 3,296 to 5,521 s each on 4 vCPUs (AMD EPYC, Intel Xeon).", "r²SCAN relaxation, 126 runs (157 atoms): 100 to 691 s each on 16 vCPUs (AMD EPYC, Intel Xeon).", "HSE06 single point, 4 runs (157 atoms): 333 to 671 s each on 16 vCPUs (AMD EPYC, Intel Xeon)."]}